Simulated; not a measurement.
{"formula": "Cs2Cd3Br8", "space_group": "C2/m", "property": "relaxed structure and formation energy", "method": {"name": "r²SCAN+rVV10", "program": "dft"}, "notes": ["A learned potential took the relaxation's first steps, and DFT finished it. No distortion of lower symmetry was looked for, except any that an order of spins or orbitals brings, so the crystal may be unstable against one.", "The hull is built from a list of measured and predicted phases of these elements, in the same method. Most of those were relaxed by a learned potential and then loosely by DFT, which in a few left the potential's cell as it was.", "A label such as Cd1 counts that element's sites, in the structure's order.", "The formation energy is relative to bcc Cs, hcp Cd and solid Br₂.", "Our list of phases has no other structure of this formula, so none was compared.", "The gap of a halide in r²SCAN+rVV10 is typically 25 to 35% too narrow, by our tests."], "values": {"formation_energy_eV_per_atom": -1.337, "energy_above_hull_meV_per_atom": 57, "cohesive_energy_eV_per_atom": 2.68, "band_gap_eV": 3.47, "gap_is_direct": false, "least_direct_gap_eV": 3.54, "density_g_per_cm3": 4.31, "volume_Å3_per_atom": 36.86, "magnetic_order": "none", "dimensions_of_bonding": 3, "is_polar": false, "nearest_neighbours_Å": {"Cd–Br": 2.74, "Cs–Br": 3.5}, "neighbours": {"Cs": "6 Br at 3.50 to 3.62 Å [distorted CsBr₆ trigonal prism]", "Cd1": "6 Br (4 at 2.74 and 2 at 2.83 Å) [CdBr₆ octahedron, angles 85 to 95°]", "Cd2": "6 Br (2 at 2.75, 2 at 2.76 and 2 at 2.89 Å) [CdBr₆ octahedron, angles 84 to 97°]", "Br1": "3 Cd (1 at 2.83 and 2 at 2.89 Å) and 1 Cs at 3.54 Å", "Br2": "2 Cd at 2.75 Å (91° apart) and 1 Cs at 3.50 Å", "Br3": "2 Cd at 2.74 and 2.76 Å (98° apart) and 2 Cs at 3.52 and 3.62 Å"}, "shortest_distances_of_other_pairs_Å": {"Cd–Cd": 3.93}, "lowest_mixture_of_other_formulas": [{"formula": "CsCdBr3", "space_group": "P6_3/mmc", "share_of_atoms": 0.769, "formation_energy_eV_per_atom": -1.498, "structure_is_from": "the Materials Project"}, {"formula": "CdBr2", "space_group": "P6_3mc", "share_of_atoms": 0.231, "formation_energy_eV_per_atom": -1.048, "structure_is_from": "the Materials Project"}], "energy_above_that_mixture_meV_per_atom": 57}, "structure": {"cell": {"a": 17.21, "b": 8.149, "c": 7.131, "beta": 106.63}, "sites": [["Cs", "4i", 0.2593, 0, 0.8289], ["Cd", "2a", 0, 0, 0], ["Cd", "4h", 0, 0.2591, 0.5], ["Br", "4i", 0.0945, 0, 0.3965], ["Br", "4i", 0.3956, 0, 0.5478], ["Br", "8j", 0.09, 0.2382, 0.8874]], "relaxed_in": "r²SCAN+rVV10", "before_relaxation": {"source": "a calculated one from the Alexandria database", "space_group": "C2/m", "cell": {"a": 17.326, "b": 8.399, "c": 7.368, "beta": 107.14}, "sites": [["Cs", "4i", 0.2645, 0, 0.8236], ["Cd", "2a", 0, 0, 0], ["Cd", "4h", 0, 0.2566, 0.5], ["Br", "4i", 0.0941, 0, 0.3975], ["Br", "4i", 0.3947, 0, 0.5307], ["Br", "8j", 0.0907, 0.2307, 0.8844]]}}, "notes_on_the_results": {"notes": ["Through its 6 Br, each Cd shares edges with 4 Cd. That count leaves out Cs.", "The relaxed crystal is itself among the listed phases, one from Alexandria.", "No moments survive from a start with parallel spins.", "The band gap is indirect, from a point near k = (0.21, 0.46, 0.18) to Γ. The least direct gap lies at Γ. Here k is in the reciprocal axes of the conventional cell."], "on_the_method": {"known_error": "On compounds with a large volume per atom in our tests, it missed measured formation enthalpies by 0.06 eV per atom and volumes by 1.7% on average. Its competing phases and elements may have used any of our builds. Put on one zero, their energies agreed within 0.13 meV per atom in nine of ten, but about one magnetic run in fifty ended in another state."}}, "run_times": {"relaxation_and_ground_state": ["The learned potential PET-MAD, first guess at the structure, which DFT may not use (13 atoms): 10 s on 4 vCPUs (AMD EPYC).", "r²SCAN+rVV10 single point (13 atoms, 24 k-points, spin-polarised): 28 s on 4 vCPUs (Intel Xeon).", "r²SCAN+rVV10 relaxation, 2 runs (13 atoms): 15 s (84 k-points, 2 steps) and 18 s (24 k-points, 6 steps) on 16 vCPUs (Intel Xeon).", "r²SCAN+rVV10 single point with band energies, 3 runs (13 atoms, 24 k-points): from 7 s (bands at 31 k-points) to 20 s (bands at 65 k-points) on 16 vCPUs (Intel Xeon), summing to 38 s.", "Together these used 21 vCPU-minutes."]}}